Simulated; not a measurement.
{"material": "amorphous Nb₂O₅ on monolayer MoS₂", "family": "amorphous insulators on monolayer channels", "design": {"channel": "MoS2", "host": "Nb", "guest": null, "share": 0.3, "nitrogen": 0}, "what": "one periodic stack of amorphous Nb₂O₅ and monolayer MoS₂, with two interfaces", "formula": "Mo12Nb32H8O84S24", "method": "A stack is periodic, with one perfect trigonal prismatic sheet of 12 formula units between the two faces of a film of the insulator. The film was melted and quenched alone by the learned potential PET-MAD, with every mass set to 25 u, and four hydrogens on each face, which extra anions balance (two H₂O in an oxide). Restraints kept it within 21 Å, the anions apart, and each hydrogen on an anion near its face. That potential, with D3's dispersion, laid the sheet on the film and set the stack's height. Then r²SCAN+rVV10 relaxed its atoms for up to about eight steps at Γ, and r²SCAN at one other k-point lined up the sheet and the film's middle by the potentials at their atoms. The insulator's edges are medians over 6 cells of the glass alone, which PET-MAD quenched and r²SCAN relaxed. They are from PBE0 with 1/ε∞ of exact exchange, in one snapshot of PET-MAD's zero-point and 300 K vibrations. The sheet is cut from the 2H crystal, as r²SCAN+rVV10 relaxes that. Its edges are the free sheet's in HSE06, each moved as spin–orbit coupling moves r²SCAN's. The code is our DFT code, but for the crystal, the spin–orbit shifts and the glass's ε∞, which are VASP's.", "check_against_measurements": {"summary": "This method failed its check, against 20 barriers for holes by photoemission on MoS₂ and WS₂ of one or more layers. A change of insulator was 1.31 eV off (root mean square), where 0.5 was allowed and predicting no change gives 1.28. The values were 1.0 eV off, and the worst, one each of TiO₂ and ZnO, 2.5 eV. Three changes of channel on silica were 0.95 eV off, against 0.57. Six conduction edges by internal photoemission were from 0.4 eV too low to 1.4 eV too high. These figures are from before hydrogen was tethered to the anions in the melt. The channel's gap, which the barrier for electrons subtracts, is unchecked, as are the density, the permittivity and the bonds.", "properties": {}}, "caveats": ["The barriers rest on the dipoles of the film's faces, which the potential and the assumed amount of hydrogen set, and the standard errors leave that out. The potential feels no long-range field, and nothing keeps a film unpolarised. So a stack's barriers are for the film's middle, between faces whose own can differ by 2 eV. An insulator that is grown on a sheet may meet it quite differently, and its screening of the sheet's gap isn't included.", "A stack has a gap if r²SCAN gives it over 0.3 eV at its one k-point. The others are averaged in, and the mean is unsound if they are the majority.", "By our own rule, a cell is partly crystallised if its cations' strongest Bragg peak is over half a perfect crystal's. Glassy ones have 0.15 to 0.4 of it, and some lie between.", "The hybrid's gaps of these glasses can miss those of real films by about 2 eV either way. Silica's is 9.9 eV against a measured 8.9 (Afanas'ev and Stesmans, 2000).", "The quick quench leaves defects in some films, such as molecules of water, or silicon with under four anions."], "this_stack": {"electron_barrier_ev": 0.699, "hole_barrier_ev": 2.481, "r2scan_gap_at_one_k_point_ev": 2.048}, "mean_of_all_stacks": {"electron_barrier_ev": 0.379, "hole_barrier_ev": 2.801, "percent_with_a_gap": 100.0}, "partly_crystallised": false, "strongest_bragg_peak_of_the_cations": 0.315, "closest_pair_across_without_hydrogen": {"atoms": "S–O", "angstrom": 3.01}, "hydrogens_on_no_anion": 0, "oxygens_with_two_or_more_hydrogens": 1, "quench_ps": 13.8, "structure_from_learned_potential": {"lattice_angstrom": [[11.0, 0.0, 0.0], [-5.5, 9.526, 0.0], [0.0, 0.0, 27.85]], "sites_fractional": [["Mo", 0.1668, 0.6918, 0.0573], ["S", 0.8326, 0.3579, 0.001], ["S", 0.8339, 0.3579, 0.1126], ["Mo", 0.3336, 0.0243, 0.0571], ["S", 0.0003, 0.6917, 0.0016], ["S", 0.0001, 0.6913, 0.1132], ["Mo", 0.1679, 0.1916, 0.0564], ["S", 0.8339, 0.8593, 0.0019], ["S", 0.8335, 0.8584, 0.1132], ["Mo", 0.3335, 0.5245, 0.0568], ["S", 0.9995, 0.1906, 0.001], ["S", 0.0016, 0.194, 0.1113], ["Mo", 0.5001, 0.8582, 0.0572], ["S", 0.1674, 0.5267, 0.0012], ["S", 0.1666, 0.5246, 0.1125], ["Mo", 0.5, 0.3575, 0.0574], ["S", 0.1667, 0.0236, 0.0011], ["S", 0.167, 0.0258, 0.1127], ["Mo", 0.6668, 0.6912, 0.0572], ["S", 0.3348, 0.3582, 0.001], ["S", 0.3331, 0.358, 0.1127], ["Mo", 0.8327, 0.0246, 0.0573], ["S", 0.5007, 0.6921, 0.0012], ["S", 0.5, 0.6914, 0.1128], ["Mo", 0.6667, 0.1911, 0.0571], ["S", 0.3336, 0.8577, 0.0014], ["S", 0.3337, 0.858, 0.113], ["Mo", 0.8336, 0.5245, 0.0572], ["S", 0.5003, 0.1914, 0.0014], ["S", 0.5004, 0.1913, 0.1129], ["Mo", 0.0003, 0.8577, 0.0574], ["S", 0.6659, 0.5234, 0.0017], ["S", 0.6667, 0.5247, 0.1131], ["Mo", 0.0002, 0.3591, 0.0563], ["S", 0.6664, 0.0247, 0.0014], ["S", 0.6664, 0.0251, 0.113], ["O", 0.1793, 0.8957, 0.2237], ["Nb", 0.0745, 0.6255, 0.8364], ["O", 0.7051, 0.7162, 0.6421], ["O", 0.9508, 0.8979, 0.3747], ["O", 0.8553, 0.4184, 0.3634], ["O", 0.175, 0.6118, 0.7601], ["O", 0.4434, 0.5158, 0.4932], ["O", 0.6527, 0.0248, 0.7713], ["O", 0.0765, 0.2924, 0.3331], ["O", 0.4329, 0.4857, 0.7792], ["O", 0.2176, 0.1572, 0.28], ["O", 0.6523, 0.498, 0.4536], ["Nb", 0.9339, 0.4867, 0.6491], ["O", 0.4723, 0.8184, 0.4509], ["O", 0.2747, 0.0516, 0.5663], ["Nb", 0.8164, 0.9387, 0.5227], ["O", 0.0321, 0.5604, 0.5897], ["O", 0.962, 0.0958, 0.2148], ["Nb", 0.5483, 0.8723, 0.7286], ["O", 0.8436, 0.1423, 0.5329], ["O", 0.8528, 0.6626, 0.3175], ["O", 0.7369, 0.8652, 0.7409], ["O", 0.2729, 0.1987, 0.7767], ["O", 0.3775, 0.8751, 0.7205], ["Nb", 0.1214, 0.6225, 0.5282], ["O", 0.1832, 0.6022, 0.4649], ["Nb", 0.3551, 0.1841, 0.6252], ["O", 0.1006, 0.7796, 0.7956], ["Nb", 0.6304, 0.9322, 0.4092], ["O", 0.743, 0.6536, 0.8119], ["O", 0.185, 0.4086, 0.8103], ["O", 0.1958, 0.3807, 0.716], ["O", 0.1659, 0.9388, 0.7285], ["O", 0.9347, 0.1915, 0.7691], ["O", 0.3557, 0.2921, 0.4176], ["O", 0.6928, 0.8239, 0.3735], ["O", 0.4662, 0.745, 0.7853], ["O", 0.9664, 0.4051, 0.7017], ["O", 0.5458, 0.0635, 0.4062], ["O", 0.539, 0.3087, 0.6162], ["O", 0.0062, 0.0124, 0.5416], ["Nb", 0.3871, 0.9374, 0.5799], ["O", 0.8677, 0.0382, 0.3106], ["O", 0.3665, 0.1154, 0.4761], ["O", 0.2082, 0.5049, 0.5484], ["O", 0.8016, 0.6982, 0.9109], ["O", 0.3773, 0.0115, 0.6375], ["O", 0.9884, 0.9906, 0.8007], ["Nb", 0.0482, 0.3845, 0.7631], ["O", 0.2762, 0.8711, 0.4156], ["O", 0.7855, 0.5173, 0.661], ["Nb", 0.7464, 0.2258, 0.5544], ["O", 0.3504, 0.5687, 0.2971], ["O", 0.5539, 0.0723, 0.5527], ["O", 0.126, 0.8151, 0.3276], ["O", 0.7741, 0.1114, 0.3803], ["Nb", 0.3342, 0.4441, 0.5487], ["Nb", 0.697, 0.7142, 0.8608], ["O", 0.558, 0.2803, 0.3821], ["O", 0.9557, 0.4435, 0.8091], ["O", 0.4635, 0.8084, 0.3597], ["Nb", 0.209, 0.9752, 0.2857], ["O", 0.122, 0.3478, 0.2468], ["O", 0.8009, 0.758, 0.5038], ["Nb", 0.5112, 0.6674, 0.337], ["Nb", 0.3643, 0.585, 0.8209], ["O", 0.6545, 0.1845, 0.3021], ["Nb", 0.16, 0.0085, 0.7898], ["O", 0.1585, 0.352, 0.9084], ["Nb", 0.4024, 0.1213, 0.4114], ["O", 0.0275, 0.5295, 0.2832], ["Nb", 0.5646, 0.7725, 0.6308], ["O", 0.4754, 0.5623, 0.5955], ["O", 0.6875, 0.8724, 0.5701], ["O", 0.1663, 0.5977, 0.3604], ["O", 0.414, 0.7906, 0.5979], ["O", 0.6314, 0.944, 0.6648], ["O", 0.9645, 0.6238, 0.5028], ["O", 0.4922, 0.6063, 0.8697], ["O", 0.2256, 0.2653, 0.5054], ["Nb", 0.9774, 0.6002, 0.339], ["O", 0.988, 0.6349, 0.8877], ["Nb", 0.1513, 0.4629, 0.3022], ["O", 0.763, 0.3611, 0.5145], ["Nb", 0.3018, 0.7103, 0.4146], ["Nb", 0.6271, 0.5235, 0.6344], ["O", 0.6528, 0.7396, 0.2882], ["O", 0.5024, 0.455, 0.6862], ["O", 0.994, 0.6787, 0.4041], ["Nb", 0.7715, 0.5738, 0.5062], ["O", 0.7489, 0.9565, 0.4622], ["Nb", 0.6971, 0.2314, 0.3622], ["O", 0.3822, 0.575, 0.4026], ["Nb", 0.3418, 0.3564, 0.7303], ["Nb", 0.8103, 0.9957, 0.787], ["O", 0.2376, 0.8113, 0.5363], ["Nb", 0.0926, 0.8741, 0.4014], ["Nb", 0.1896, 0.0873, 0.5121], ["O", 0.2822, 0.2889, 0.5942], ["O", 0.7448, 0.9066, 0.8479], ["O", 0.3966, 0.0375, 0.2859], ["O", 0.0797, 0.6774, 0.6756], ["Nb", 0.4754, 0.4728, 0.4257], ["O", 0.2475, 0.0524, 0.3687], ["O", 0.2534, 0.0056, 0.8479], ["O", 0.821, 0.3088, 0.6142], ["O", 0.5613, 0.5396, 0.3626], ["Nb", 0.0485, 0.1601, 0.2755], ["O", 0.9924, 0.9299, 0.2767], ["O", 0.2997, 0.1925, 0.6858], ["O", 0.0952, 0.9548, 0.461], ["O", 0.696, 0.5331, 0.5664], ["O", 0.2455, 0.6412, 0.8579], ["O", 0.473, 0.6943, 0.6881], ["Nb", 0.1825, 0.7699, 0.729], ["Nb", 0.8374, 0.8318, 0.3174], ["H", 0.9685, 0.1633, 0.1913], ["H", 0.503, 0.0957, 0.2886], ["H", 0.2533, 0.8949, 0.2055], ["H", 0.8385, 0.077, 0.3382], ["H", 0.3131, 0.0908, 0.8652], ["H", 0.8755, 0.6706, 0.905], ["H", 0.1412, 0.3412, 0.8742], ["H", 0.1733, 0.4444, 0.915]]}, "structure_after_r2scan": {"lattice_angstrom": [[11.0, 0.0, 0.0], [-5.5, 9.526, 0.0], [0.0, 0.0, 27.85]], "sites_fractional": [["Mo", 0.1684, 0.7182, 0.0613], ["S", 0.8344, 0.3851, 0.005], ["S", 0.8357, 0.3852, 0.1174], ["Mo", 0.3351, 0.0516, 0.0616], ["S", 0.0018, 0.7185, 0.0054], ["S", 0.002, 0.7185, 0.1175], ["Mo", 0.1694, 0.2185, 0.0612], ["S", 0.835, 0.8853, 0.0056], ["S", 0.8353, 0.8848, 0.1177], ["Mo", 0.3354, 0.5513, 0.0613], ["S", 0.0017, 0.2176, 0.0053], ["S", 0.0023, 0.2204, 0.1162], ["Mo", 0.5021, 0.8848, 0.0615], ["S", 0.169, 0.5519, 0.0049], ["S", 0.1684, 0.5516, 0.1172], ["Mo", 0.5017, 0.3845, 0.0622], ["S", 0.1689, 0.0516, 0.0052], ["S", 0.1684, 0.052, 0.1176], ["Mo", 0.6687, 0.7181, 0.0615], ["S", 0.3367, 0.3848, 0.0055], ["S", 0.3347, 0.3849, 0.1178], ["Mo", 0.8348, 0.0512, 0.0615], ["S", 0.5025, 0.7183, 0.0052], ["S", 0.5018, 0.7178, 0.1174], ["Mo", 0.6687, 0.2182, 0.0615], ["S", 0.3355, 0.8852, 0.0055], ["S", 0.335, 0.8845, 0.1175], ["Mo", 0.8351, 0.5516, 0.0615], ["S", 0.5018, 0.2185, 0.0057], ["S", 0.502, 0.2175, 0.1178], ["Mo", 0.0019, 0.8852, 0.0614], ["S", 0.6669, 0.5498, 0.006], ["S", 0.6691, 0.552, 0.1179], ["Mo", 0.0017, 0.3858, 0.0608], ["S", 0.6685, 0.0514, 0.0054], ["S", 0.6685, 0.0515, 0.1176], ["O", 0.1911, 0.9026, 0.2269], ["Nb", 0.0612, 0.6142, 0.8301], ["O", 0.6993, 0.6977, 0.6405], ["O", 0.9519, 0.8977, 0.3771], ["O", 0.8616, 0.4212, 0.3651], ["O", 0.1591, 0.5921, 0.7538], ["O", 0.4492, 0.5102, 0.4899], ["O", 0.6435, 0.9989, 0.7707], ["O", 0.0819, 0.2991, 0.3329], ["O", 0.4212, 0.4663, 0.7813], ["O", 0.2246, 0.1614, 0.2822], ["O", 0.6593, 0.5004, 0.4494], ["Nb", 0.9285, 0.4695, 0.645], ["O", 0.4714, 0.8174, 0.4512], ["O", 0.2658, 0.022, 0.5652], ["Nb", 0.815, 0.9279, 0.5231], ["O", 0.0269, 0.5383, 0.5847], ["O", 0.9673, 0.096, 0.2168], ["Nb", 0.5392, 0.8414, 0.7307], ["O", 0.838, 0.1308, 0.5308], ["O", 0.8543, 0.6647, 0.319], ["O", 0.7226, 0.8334, 0.7429], ["O", 0.2747, 0.1842, 0.7709], ["O", 0.3727, 0.8503, 0.7194], ["Nb", 0.1191, 0.6041, 0.5245], ["O", 0.1836, 0.5908, 0.4607], ["Nb", 0.3491, 0.1601, 0.6226], ["O", 0.0861, 0.7635, 0.7863], ["Nb", 0.6321, 0.9308, 0.4093], ["O", 0.7436, 0.6466, 0.8169], ["O", 0.1717, 0.3913, 0.8073], ["O", 0.1951, 0.3727, 0.7144], ["O", 0.1715, 0.9296, 0.7205], ["O", 0.9235, 0.1734, 0.7656], ["O", 0.357, 0.2925, 0.4143], ["O", 0.6944, 0.8218, 0.3733], ["O", 0.453, 0.7167, 0.7874], ["O", 0.9603, 0.3883, 0.6972], ["O", 0.5485, 0.0647, 0.4078], ["O", 0.5328, 0.2903, 0.6148], ["O", 0.0062, 0.0133, 0.5419], ["Nb", 0.3834, 0.9187, 0.578], ["O", 0.877, 0.0442, 0.313], ["O", 0.3723, 0.1259, 0.4773], ["O", 0.2104, 0.4915, 0.5447], ["O", 0.8056, 0.7053, 0.9151], ["O", 0.379, 0.997, 0.6363], ["O", 0.9864, 0.9744, 0.792], ["Nb", 0.0389, 0.3674, 0.7605], ["O", 0.2778, 0.8714, 0.4165], ["O", 0.7832, 0.5032, 0.6576], ["Nb", 0.7388, 0.2132, 0.5501], ["O", 0.3547, 0.5747, 0.2953], ["O", 0.5479, 0.0547, 0.5498], ["O", 0.1278, 0.8147, 0.3292], ["O", 0.7785, 0.1112, 0.384], ["Nb", 0.3359, 0.4304, 0.5426], ["Nb", 0.6965, 0.7108, 0.8646], ["O", 0.5595, 0.2789, 0.3824], ["O", 0.9451, 0.4277, 0.8052], ["O", 0.4678, 0.8125, 0.3595], ["Nb", 0.2159, 0.9789, 0.2889], ["O", 0.1278, 0.3505, 0.2466], ["O", 0.8064, 0.7505, 0.5054], ["Nb", 0.5162, 0.6715, 0.3346], ["Nb", 0.3534, 0.5622, 0.8265], ["O", 0.6664, 0.1863, 0.305], ["Nb", 0.1594, 0.9927, 0.7817], ["O", 0.2016, 0.393, 0.9018], ["Nb", 0.4037, 0.1215, 0.4125], ["O", 0.0262, 0.5299, 0.2829], ["Nb", 0.559, 0.7545, 0.6311], ["O", 0.4681, 0.5357, 0.5944], ["O", 0.6856, 0.8595, 0.5704], ["O", 0.1706, 0.5999, 0.3589], ["O", 0.4095, 0.7718, 0.5974], ["O", 0.6246, 0.9201, 0.6666], ["O", 0.9636, 0.6113, 0.4997], ["O", 0.4937, 0.6001, 0.8725], ["O", 0.2166, 0.262, 0.497], ["Nb", 0.9799, 0.6018, 0.3388], ["O", 0.9801, 0.6295, 0.8814], ["Nb", 0.1551, 0.4679, 0.301], ["O", 0.7565, 0.3488, 0.5097], ["Nb", 0.3061, 0.7115, 0.4135], ["Nb", 0.6202, 0.5047, 0.6317], ["O", 0.6614, 0.7508, 0.2872], ["O", 0.5051, 0.4406, 0.6863], ["O", 0.995, 0.6793, 0.405], ["Nb", 0.7725, 0.5641, 0.504], ["O", 0.7453, 0.9407, 0.4623], ["Nb", 0.7037, 0.2337, 0.3649], ["O", 0.394, 0.5812, 0.4006], ["Nb", 0.3411, 0.3488, 0.7289], ["Nb", 0.807, 0.9773, 0.7852], ["O", 0.2392, 0.7913, 0.533], ["Nb", 0.0936, 0.8734, 0.4038], ["Nb", 0.1923, 0.0925, 0.5145], ["O", 0.2829, 0.2552, 0.5795], ["O", 0.7501, 0.9033, 0.8476], ["O", 0.4032, 0.0388, 0.2914], ["O", 0.0784, 0.663, 0.6681], ["Nb", 0.483, 0.4722, 0.4205], ["O", 0.2465, 0.051, 0.37], ["O", 0.2557, 0.9809, 0.8375], ["O", 0.811, 0.2935, 0.61], ["O", 0.564, 0.5382, 0.357], ["Nb", 0.0568, 0.1653, 0.2764], ["O", 0.0012, 0.9338, 0.2793], ["O", 0.2818, 0.1882, 0.6778], ["O", 0.102, 0.9566, 0.4638], ["O", 0.6929, 0.5161, 0.5637], ["O", 0.2328, 0.6318, 0.8513], ["O", 0.4647, 0.6673, 0.687], ["Nb", 0.176, 0.7515, 0.7228], ["Nb", 0.8435, 0.8362, 0.3184], ["H", 0.9657, 0.1571, 0.192], ["H", 0.5085, 0.0954, 0.2911], ["H", 0.2621, 0.9036, 0.2062], ["H", 0.8503, 0.0828, 0.3411], ["H", 0.3185, 0.0625, 0.8559], ["H", 0.8737, 0.6728, 0.9069], ["H", 0.1212, 0.3378, 0.8809], ["H", 0.1729, 0.4466, 0.9216]]}, "definitions": "The barrier for holes is the channel's valence edge less the insulator's, and that for electrons is the insulator's conduction edge less the channel's. By our own rule, the glass's valence edge passes over one filled level for every 20 anions, which in oxides usually puts it 0.2 to 0.7 eV under the highest, and with nitrogen can put it further. Its conduction edge passes over up to as many empty levels that are spread over fewer than ten atoms.", "run_times": ["r²SCAN and HSE06 on the channel in our DFT code, 2 runs (3 to 12 atoms): 8 to 30 s each on 16 vCPUs (AMD EPYC, Intel Xeon).", "melt, quench and vibrations of the glass with PET-MAD, 6 runs (98 atoms): 1,696 to 1,790 s each on 4 vCPUs (Intel Xeon).", "r²SCAN relaxation of the glass in our DFT code, 6 runs (98 atoms): 217 to 749 s each on 16 vCPUs (AMD EPYC, Intel Xeon).", "levels of the glass in our DFT code, once with HSE06 and twice with dielectric-dependent PBE0, 6 runs (98 atoms): 242 to 459 s each on 16 vCPUs (AMD EPYC).", "melt and quench of the film with PET-MAD, 16 runs (124 atoms): 790 to 2,065 s each on 4 vCPUs (AMD EPYC, Intel Xeon).", "relaxation of the sheet on the film with PET-MAD and D3, 16 runs (160 atoms): 297 to 2,039 s each on 4 vCPUs (AMD EPYC, Intel Xeon).", "r²SCAN+rVV10 relaxation of the stack in our DFT code, 16 runs (160 atoms): 59 to 132 s each on 16 vCPUs (AMD EPYC, Intel Xeon)."]}